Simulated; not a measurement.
{"formula": "BaAgAuSiTe4", "space_group": "C2", "property": "infrared spectrum", "method": {"name": "r²SCAN+rVV10, from the harmonic vibrations at Γ and the Born charges, with the response to a field in r²SCAN", "program": "dft", "known_error": "In our tests of r²SCAN on 200 measured infrared and Raman lines of 41 crystals, half of the frequencies were within 1.6% and nine in ten within 7%, soft ones worst, but no intensity was compared with a measurement."}, "notes": ["By symmetry, the optical modes are 9A + 12B, seen in both Raman and infrared spectra.", "Only a few kinds of bond are examined in naming a mode's motion, so it may also stretch others.", "The lines are at their harmonic, transverse frequencies. Stability away from Γ wasn't calculated. Intensities are areas, averaged over directions and for a mole of the formula as it's written. A relative one has the largest as 100. Brackets give the direction of the field that is absorbed. Only the main shares of the kinetic energy are given.", "The values leave out spin–orbit coupling.", "The remaining notes are on the crystal's structure and ground state.", "r²SCAN+rVV10 puts Cu's and Ag's filled d levels too high, so such a compound's gap is typically 0.6 to 1.1 eV too narrow, and can close."], "caution": "Some of these results are doubtful; see the notes after them.", "values": {"infrared_active_lines": 21, "strongest_line_cm-1": null}, "structure": {"cell": {"a": 10.66, "b": 8.776, "c": 7.334, "beta": 131.82}, "sites": [["Ag", "2a", 0, 0, 0], ["Ba", "2b", 0, 0.6621, 0.5], ["Au", "2a", 0, 0.3273, 0], ["Si", "2b", 0, 0.1592, 0.5], ["Te", "4c", 0.1858, 0.3233, 0.8836], ["Te", "4c", 0.1899, -0.0048, 0.494]], "relaxed_in": "r²SCAN+rVV10", "starting_structure": "a calculated one from the Open Quantum Materials Database"}, "ground_state": {"method": "r²SCAN+rVV10", "program": "dft", "energy_above_hull_meV_per_atom": 33, "magnetic_order": "none"}, "notes_on_the_results": {"notes": ["In r²SCAN+rVV10 the gap is only 0.25 eV, under the 0.3 eV that we ask of an infrared spectrum. So the spectrum's numbers are only as calculated, and none but the number of lines counts as a value.", "The second strongest line, at 345 cm⁻¹, is 82% as strong as the strongest, so a small error could make them change places.", "The Born charges, as means over directions and each element's atoms, are 1.17 for Ag, 2.79 for Ba, 0.59 for Au, 2.22 for Si and −1.69 for Te. A line's dipole needn't follow from the mean Born charges, since their principal values run from −0.24 to 1.05 for Au, from 1.61 to 2.72 for Si and from −2.27 to −1.24 for Te.", "The lowest vibration at Γ, at 9 cm⁻¹, is too near zero to tell whether the crystal would distort.", "The stiffness against its softest strain is too small, or too uncertain, to tell whether the structure is mechanically stable."]}, "run_times": {"this_property": ["r²SCAN+rVV10 finite-difference Γ-point phonons with their ground state, 2 runs (8 atoms): 3.9 min (180 k-points) and 15 min (648 k-points) on 16 vCPUs (AMD EPYC).", "r²SCAN DFPT permittivity and Born charges with their ground state (8 atoms, 180 k-points, 9×9×9 k-mesh for the density and further k-points of its own for the field's response): 2.4 min on 16 vCPUs (AMD EPYC).", "Together these used 5.7 vCPU-hours."]}}